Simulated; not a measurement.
{"formula": "CaSc2Pd2", "space_group": "P4/mbm", "property": "relaxed structure and formation energy", "method": {"name": "r²SCAN", "program": "dft", "known_error": "On alloys and other crystals with few anions or none in our tests, it missed measured formation enthalpies by 0.05 eV per atom and volumes by 1.5% on average. Its competing phases and elements may have used any of our builds. Put on one zero, their energies agreed within 0.13 meV per atom in nine of ten, but about one magnetic run in fifty ended in another state."}, "notes": ["A learned potential took the relaxation's first steps, and DFT finished it. No distortion of lower symmetry was looked for, except any that an order of spins or orbitals brings, so the crystal may be unstable against one.", "The hull is built from a list of measured and predicted phases of these elements, in the same method. Most of those were relaxed by a learned potential and then loosely by DFT, which in a few left the potential's cell as it was.", "In our tests the cohesive energies of 22 transition metals missed by 0.4 eV per atom on average, and a compound carries its elements' errors in proportion.", "The states at the Fermi level are averaged over about 0.1 eV.", "The formation energy is relative to fcc Ca, hcp Sc (ferromagnetic in r²SCAN, unlike the real metal; the moments lower that metal by about 40 meV per Sc atom) and fcc Pd (ferromagnetic in r²SCAN, unlike the real metal; the moments lower that metal by about 10 meV per Pd atom).", "Our list of phases has no other structure of this formula, so none was compared."], "values": {"formation_energy_eV_per_atom": -0.63, "energy_above_hull_meV_per_atom": 100, "cohesive_energy_eV_per_atom": 4.3, "band_gap_eV": 0.0, "states_at_fermi_level_per_eV_per_atom": 0.76, "unenhanced_sommerfeld_coefficient_mJ_per_K2_per_mol_of_atoms": 1.79, "density_g_per_cm3": 5.37, "volume_Å3_per_atom": 21.18, "magnetic_order": "none", "dimensions_of_bonding": 3, "is_polar": false, "nearest_neighbours_Å": {"Sc–Pd": 2.82, "Ca–Pd": 3.04}, "neighbours": {"Ca": "4 Pd at 3.04 Å, 2 Ca at 3.42 Å and 8 Sc at 3.47 Å", "Sc": "6 Pd (4 at 2.82 and 2 at 2.94 Å), 3 Sc (1 at 3.25 and 2 at 3.42 Å) and 4 Ca at 3.47 Å", "Pd": "6 Sc (4 at 2.82 and 2 at 2.94 Å), 2 Ca at 3.04 Å and 3 Pd (1 at 3.10 and 2 at 3.42 Å)"}, "lowest_mixture_of_other_formulas": [{"formula": "ScPd", "space_group": "Pm-3m", "share_of_atoms": 0.48, "formation_energy_eV_per_atom": -0.908, "structure_is_from": "the Materials Project"}, {"formula": "Ca5Pd2", "space_group": "C2/c", "share_of_atoms": 0.28, "formation_energy_eV_per_atom": -0.484, "structure_is_from": "the Materials Project"}, {"formula": "Sc2Pd", "space_group": "Fd-3m", "share_of_atoms": 0.24, "formation_energy_eV_per_atom": -0.662, "structure_is_from": "the Materials Project"}], "energy_above_that_mixture_meV_per_atom": 100}, "structure": {"cell": {"a": 7.868, "c": 3.422}, "sites": [["Ca", "2a", 0, 0, 0], ["Sc", "4h", 0.1459, 0.6459, 0.5], ["Pd", "4g", 0.3609, 0.8609, 0]], "relaxed_in": "r²SCAN", "before_relaxation": {"source": "a calculated one from the Alexandria database", "space_group": "P4/mbm", "cell": {"a": 7.917, "c": 3.412}, "sites": [["Ca", "2a", 0, 0, 0], ["Sc", "4h", 0.1468, 0.6468, 0.5], ["Pd", "4g", 0.3606, 0.8606, 0]]}}, "notes_on_the_results": {"notes": ["No lower state came from starting with parallel or opposed spins."]}, "run_times": {"relaxation_and_ground_state": ["The learned potential PET-MAD, first guess at the structure, which DFT may not use (10 atoms): 16 s on 4 vCPUs (Intel Xeon).", "r²SCAN single point, 9 runs (10 atoms): from 5 s (192 k-points, light settings) to 32 s (160 k-points, spin-polarised, light settings) on 4 vCPUs (AMD EPYC), summing to 2.4 min.", "r²SCAN single point, 3 runs (20 atoms, 96 k-points, spin-polarised, light settings): 14 to 16 s each on 16 vCPUs (AMD EPYC), summing to 45 s.", "r²SCAN relaxation (10 atoms, 192 k-points, 5 steps): 10 s on 16 vCPUs (AMD EPYC).", "r²SCAN single point with band energies (10 atoms, 216 k-points, bands at 128 k-points): 12 s on 16 vCPUs (AMD EPYC).", "Together these used 29 vCPU-minutes."]}}